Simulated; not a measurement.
{"formula": "CaV2O6", "space_group": "C2/c", "property": "lattice thermal conductivity", "of": {"temperature_K": 600}, "method": {"name": "the phonons' Boltzmann equation with three-phonon, four-phonon and isotope scattering, and wave-like tunnelling between branches, on forces from r²SCAN", "program": "The DFT code, phono3py 4.13 and FourPhonon 1.3, with our own scripts for the force constants", "known_error": "In our tests near 300 K, some in PBEsol, crystals that were too anharmonic for this method or had imaginary modes came out at 0.3 to 4 times the measured value."}, "notes": ["The crystal is taken as perfectly ordered, and any mixing of its elements on one kind of site, as in a solid solution, would usually lower the conductivity, and greatly if their masses differ widely.", "An element's sites are numbered in the order in which the structure lists them.", "Wavevectors q are in the reciprocal axes of the conventional cell.", "The remaining notes are on the crystal's structure and ground state.", "In our tests on thirteen oxides of pentavalent V, the gap in r²SCAN was from 13% narrower than the measured one to 30% wider, and more often wider."], "caution": "Some of these results are doubtful; see the notes after them.", "values": {"conductivity_W_per_m_K": null}, "structure": {"cell": {"a": 10.572, "b": 9.799, "c": 5.902, "beta": 109.81}, "sites": [["Ca", "4e", 0, 0.1074, 0.25], ["V", "8f", 0.2011, 0.4204, 0.2384], ["O", "8f", 0.1311, 0.0672, 0.6533], ["O", "8f", 0.1397, 0.4968, 0.4537], ["O", "8f", 0.1551, 0.2601, 0.2099]], "relaxed_in": "r²SCAN", "starting_structure": "a calculated one from the Alexandria database"}, "ground_state": {"method": "r²SCAN", "program": "dft", "energy_above_hull_meV_per_atom": 7, "magnetic_order": "none"}, "notes_on_the_results": {"notes": ["The conductivity isn't settled, since the calculation gives its phonons a mean width of 10.7% of their frequencies, which is too wide for the method, whose limit is 8%. That width may be the method's error, since the crystal has stiff bonds, with phonons up to 1041 cm⁻¹, and where such bonds swing, as in a molecular ion, this method can overstate four-phonon scattering. Without four-phonon scattering, whose calculated rates are unsure once they are so high, the mean width would be 4.7%. The fitted force constants give no imaginary phonon.", "The solution itself came to 1.28 W/(m K), as a mean over directions. That and the figures below may be far off, and count as no values. In our tests, crystals that were too anharmonic mostly came out at 0.4 to 0.9 times their measured conductivities, but CuI at 4 times. The force constants were fitted to the forces in 78 randomly displaced supercells, with Born charges found by perturbation theory with r²SCAN.", "By direction, the solution came to 1.13 W/(m K) along a, 1.03 along b and 1.84 along c, and its principal values are 0.98, 1.03 and 1.84. The lowest lies 5° from the normal to b and c.", "The heat capacity is 2.34 MJ/(m³ K). In displacements as large as classical thermal motion's, the cubic forces are 23% of the harmonic ones. The strongest bonds set that figure, which says little of a loosely held atom. Over all the modes, most of which carry little heat, the phonons' widths are on average 10.7% of their frequencies, and would be 4.7% without four-phonon scattering. Four-phonon collisions make 51% of the scattering of those that carry the heat.", "Half of the heat is carried by phonons below 144 cm⁻¹, and nine tenths below 786, in a spectrum that reaches 1041 and whose widest gap runs from 424 to 500. Half is carried by free paths of over 1.0 nm, in modes that hold 5.1% of the heat capacity. Half is carried by phonons that are faster than 2.8 km/s, and half by those that live longer than 0.32 ps. These medians follow whichever modes still carry the heat, so more scattering can raise them.", "By frequency, in steps of 100 cm⁻¹ from zero, the shares of the heat are 40, 22, 6, 2, 0, 4, 3, 13 and 6%, with 4% above 900. By branch, counted from the lowest at each wavevector, the first 6 carry 11, 15, 5, 3, 3 and 3%, and the other 48 together 60%.", "These are the 8 modes with the largest shares of the heat on this mesh of 350 wavevectors, each with its number of equivalent wavevectors, its frequency, speed and lifetime, and their joint share: branch 1 at q = (1/5, 0, 0), ×2, 18 cm⁻¹, 3.0 km/s, 12 ps, 2.2%; branch 2 at q = (0, 0, 1/7), ×2, 22 cm⁻¹, 2.9 km/s, 9.6 ps, 2.2%; branch 2 at q = (1/5, 1/5, 0), ×4, 22 cm⁻¹, 2.8 km/s, 4.8 ps, 1.4%; branch 2 at q = (1/5, 1/5, −1/7), ×4, 34 cm⁻¹, 3.1 km/s, 3.5 ps, 1.4%; branch 1 at q = (0, 0, 1/7), ×2, 5 cm⁻¹, 4.0 km/s, 3.2 ps, 1.4%; branch 2 at q = (0, 1/5, 0), ×2, 25 cm⁻¹, 3.3 km/s, 5.5 ps, 1.4%; branch 2 at q = (0, 1/5, 1/7), ×4, 34 cm⁻¹, 3.2 km/s, 3.0 ps, 1.3%; branch 3 at q = (0, 1/5, 0), ×2, 26 cm⁻¹, 3.5 km/s, 3.3 ps, 0.9%. The modes nearest Γ also stand for the longer waves that the mesh misses, so their shares, and those of the lowest frequencies, depend on the mesh. The four-phonon rates are sampled at random, so the lifetime and share of a mode that is scattered mostly that way can be far off.", "It would be 75% higher without four-phonon scattering, the same with one isotope of each element, and 1% lower by relaxation times, which treat every collision as resisting the flow. Tunnelling between modes gives 50% of it, or 0.64 W/(m K), which is left out of the shares of the heat above. Our own correction for the longest sound waves, which phono3py's mesh samples poorly, gives 4% of the conductivity. In grains of 100 nm, whose walls scatter every phonon, it is 1.26 W/(m K), or 98% as much. That includes 0.64 W/(m K) of tunnelling, which was calculated again with the walls' scattering added to the modes' widths. Of the heat in those grains, tunnelling aside, half is carried below 149 cm⁻¹ and nine tenths below 787, and the lowest three branches carry 29%. With tunnelling, the conductivity within such a grain is 1.11 W/(m K) along a, 1.01 along b and 1.80 along c. Tunnelling isn't calculated again for the mean values without four-phonon scattering and with one isotope of each element, but is held at 0.64 W/(m K).", "By the fitted force constants, the lowest optical mode at Γ is 42 cm⁻¹, moving the atoms mostly along b, with 51% of its kinetic energy on O (30% on O3 and 19% on O2) and 48% on V; and the lowest mode of the waves that double the cell, at q = (1/2, 1/2, 1/2), is 27 cm⁻¹, with 46% of its kinetic energy on O (24% on O3 and 11% on O2), 27% on V and 27% on Ca. Under 40 cm⁻¹ the fit can be off by tens of cm⁻¹, and can hide a weak instability. A mode can be low because its atoms are heavy, so these shares needn't show which atom is held most loosely.", "At 600 K its phonons are strongly damped. Heat then also shifts their frequencies, which is left out, and can change the value by a third or more. The widths and the four-phonon share may be too high, and the conductivity too low, since the crystal has stiff bonds, with phonons up to 1041 cm⁻¹, and where such bonds swing, as in a molecular ion, this method can overstate four-phonon scattering.", "A separate calculation of its harmonic spectrum, by frozen waves, found no imaginary mode at its own wavevectors.", "The remaining notes are on the crystal's structure and ground state.", "The crystal lies 7 meV per atom above another structure of this formula, one from the Materials Project in space group C2/m."]}, "run_times": {"this_property": ["Drawing of randomly displaced supercells: 2 s on 4 vCPUs (Intel Xeon).", "r²SCAN single point, 72 runs: from 8 s (54 atoms, 6 k-points) to 51 s (90 atoms, 6 k-points) on 16 vCPUs, summing to 18 min.", "r²SCAN single point, 10 runs: from 18 s (54 atoms, 4 k-points) to 24 s (72 atoms, 3 k-points) on 4 vCPUs (AMD EPYC), summing to 3.4 min.", "r²SCAN DFPT permittivity and Born charges with their ground state (18 atoms, 36 k-points, further k-points of its own for the field's response): 13 s on 16 vCPUs (AMD EPYC).", "phono3py and FourPhonon, phonon Boltzmann transport with three-phonon scattering and randomly sampled four-phonon processes, after a fit of force constants to given forces (18 atoms, 350 three-phonon q-points): 4.4 min on 16 vCPUs (Intel Xeon).", "Together these used 6.4 vCPU-hours."]}}